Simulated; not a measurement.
{"formula": "Cs2LiAsS4", "space_group": "Cmc2_1", "property": "spin–orbit splittings at the band edges", "method": {"name": "r²SCAN with spin–orbit coupling", "program": "dft", "known_error": "In our tests on 11 semiconductors with no atom heavier than tellurium, r²SCAN's split-off energies were typically 5% under the measured ones (in Carrier and Wei, arXiv:cond-mat/0403409), while its gaps are usually too narrow, and its spin splittings have had only one test against measurement (Sakano et al., arXiv:1205.3005)."}, "notes": ["The bands, and so the gap, were made self-consistent with spin–orbit coupling, with no atom moved.", "Coordinates of k are in the reciprocal axes of the conventional cell.", "The remaining notes are on the crystal's structure and ground state.", "The gap in r²SCAN+rVV10 is typically 20 to 30% too narrow, by our tests."], "caution": "The crystal's structure or ground state is in some doubt; see the notes after the results.", "values": {"r²SCAN_gap_without_the_coupling_eV": 2.24, "r²SCAN_gap_with_the_coupling_eV": 2.24, "valence_top_at": "zone-boundary point k = (0, 1, 0)", "conduction_bottom_at": "near k = (0, 0.17, 0)", "valence_spin_splitting_meV": 0, "valence_spin_splitting_coefficient_α_eV_Å": "under 0.05", "conduction_spin_splitting_meV": 3, "conduction_spin_splitting_coefficient_α_eV_Å": "under 0.05"}, "structure": {"cell": {"a": 7.073, "b": 13.682, "c": 9.748}, "sites": [["Cs", "4a", 0, 0.0645, 0], ["Cs", "4a", 0, 0.3808, 0.1349], ["Li", "4a", 0, 0.216, 0.4291], ["As", "4a", 0, 0.3214, 0.6997], ["S", "4a", 0, 0.1639, 0.672], ["S", "4a", 0, 0.384, 0.4942], ["S", "8b", 0.2504, 0.1268, 0.3053]], "relaxed_in": "r²SCAN+rVV10", "starting_structure": "a calculated one from the Open Quantum Materials Database"}, "ground_state": {"method": "r²SCAN+rVV10", "program": "dft", "energy_above_hull_meV_per_atom": 20, "magnetic_order": "none"}, "notes_on_the_results": {"notes": ["Without the coupling, neither edge is a threefold level that lies clear of the other bands, so no split-off energy is given.", "Spins at the valence edge: the band's two branches lie within 1 meV of each other. Near the zone-boundary point k = (0, 1, 0) they have no splitting that is linear in k, or one with a coefficient under 0.05 eV Å. The fit gives about 0.012, which is too small to be resolved here.", "Spins at the conduction edge: the band's two branches lie 2.8 meV apart. The edge lies 0.077 Å⁻¹ from Γ, where time reversal makes them meet, and under 1 meV lower than the band there. Near Γ they have no splitting that is linear in k, or one with a coefficient under 0.05 eV Å. The fit gives about 0.023, which is too small to be resolved here.", "The remaining notes are on the crystal's structure and ground state.", "The crystal lies 20 meV per atom above another structure of this formula, one from our own calculations in space group Fddd."]}, "run_times": {"this_property": ["r²SCAN single point, 2 runs (16 atoms): 16 s (24 k-points) and 41 s (108 k-points) on 4 vCPUs (Intel Xeon).", "r²SCAN single point with band energies (16 atoms, 24 k-points, bands at 49 k-points): 20 s on 16 vCPUs (Intel Xeon).", "r²SCAN single point with band energies (16 atoms, 24 k-points, bands at 15 k-points): 21 s on 4 vCPUs (Intel Xeon).", "r²SCAN+SOC single point with band energies (16 atoms, 24 k-points, with a search for the band edges over many further k-points): 5.4 min on 16 vCPUs (Intel Xeon).", "Together these used 97 vCPU-minutes."]}}